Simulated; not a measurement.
{"material": "amorphous Si₄O₅N₂", "defect": "interstitial Co", "method": "These results are calculated by density functional theory, in the hybrid HSE06 unless a key names another functional. The film is modelled by 6 periodic cells, with no surface, which were chosen from 32 for a low energy, a wide gap and few dangling bonds. First learned NEP potentials quenched them from the melt at about 4 K/ps and a chosen density, with springs against gas molecules, and the learned PET-MAD-S 1.6 annealed those. r²SCAN then aged each by keeping whichever of over 100 local disturbances lowered it, and r²SCAN+rVV10 relaxed it to zero stress. Plain r²SCAN then relaxed its atoms once more. Each site is a random hollow of a cell. The film only relaxes about the defect, and isn't melted or annealed with it, so an impurity that was there during growth may be bonded otherwise. The search can move the defect by a bond or more, and to another place at each charge. Our plane-wave PAW DFT code relaxed each charge at fixed volume and spin, first in r²SCAN (500 eV) from distorted starts and from the neighbouring charges' structures, and then in HSE06 (450 eV) from the best of those, at the k-point (¼, ¼, ¼), with Γ too for the band edges. Spin–orbit coupling and zero-point motion are left out. Charged cells have Kumagai and Oba's correction, and vertical levels that of Gake et al., both in our own code, with the film's dielectric constants from perturbation theory in r²SCAN, at Γ in one to three of its cells.", "known_error": "In our tests, mostly on vacancies, H and main-group guests in oxides and nitrides, a site's thermodynamic level in HSE06 moved by 0.05 eV in VASP at the same structures (root mean square), by 0.2 in a cell four times as large, and by 0.2 with 60% more starts, which moved a mean of six sites by 0.1. Most hardly moved, and a few by 1 eV or more. Those starts moved HSE06's vertical levels by 0.4 eV, and formation energies in both HSE06 and r²SCAN by 0.2, apart from two sites in Si₃N₄. Where we compared them, HSE06's gaps of such cells lay from about 1.5 eV under measured ones (SiO₂ and AlN) to about 1 over (Nb₂O₅), so whether a level near an edge is in a real film's gap isn't settled.", "check_against_measurements": "We found no measured level of an identified defect in an amorphous nitride. In HSE06, eleven vertical levels in amorphous oxides were 0.9 eV from measured absorption, photoemission and detrapping energies (root mean square), which misses our bar of 0.6, though an absorption also has the attraction that these leave out. The error in a change was 1.2 eV, against 2.1 for predicting none. HSE06's thermodynamic levels in two silicate glasses failed against redox potentials in melts: under 80% of pairs were in order, and changes were worse than predicting none. A melt compensates each charge and these cells don't, and the errors follow the defect's charge, by about 1 eV for each unit.", "warnings": ["Some of these results are doubtful; see the notes after them."], "definitions": "A level is the Fermi level at which two relaxed charges are equal in energy, whatever barrier lies between them. A vertical level keeps the atoms of its first charge, and has no attraction between electron and hole. Each method's edges are its own highest filled and lowest empty levels of the same cell with nothing added. They can be tail states, and they and the film's own traps can lie on the miscoordinated atoms that a fast quench leaves. U is the level at which a charge gains an electron less that at which it loses one. It is given only at sites where every carrier is on or beside the defect, and the spin on the Co changes in both steps with no bond between anions made or broken, so its mean needn't be the difference of the mean levels. A carrier counts as spread if under about half of it lies in a sphere of 15 atoms' volume. So small a cell can't hold a shallow, hydrogen-like state. A state with no unpaired electron is spin-restricted. Each method has its own state of each charge, which is the lowest that it found, except that one with a spread carrier has to be 0.7 eV lower to count, and one with a carrier trapped elsewhere 0.5 eV. Charges that weren't tried can be lower, as the film itself can trap further carriers. A bond is any contact within 0.45 Å of the covalent radii's sum that no third atom bridges at over 80°. Formation energies have the Fermi level at the method's own valence edge, and exchange atoms with fcc Co. They leave out what the glass itself gained, where undoing the defect shows a gain. If the Co held all the change, its formal valence would be the charge. An atom's spin or share is that in its Voronoi cell.", "charges_tried": ["+2", "+1", "0"], "charges_left_out_as_too_large_for_the_cell": ["+4", "+3"], "site": "4 of 6", "place_angstrom": [2.29, 7.34, 6.28], "the_host_cells_atoms_by_number_of_bonds_in_r2scan": {"N": {"3": 20}, "O": {"2": 50}, "Si": {"4": 40}}, "structure_before_relaxing_made_from_the_r2scan_host": {"lattice_angstrom": [[11.634, 0.081, 0.13], [0.072, 10.887, 0.218], [0.131, 0.229, 11.407]], "positions_angstrom": {"N1": [5.5, 7.4, 11.11], "N2": [5.78, 10.94, 4.86], "N3": [0.69, 7.97, 0.64], "N4": [2.12, 9.98, 9.23], "N5": [9.8, 7.62, 12.07], "N6": [10.91, 5.09, 2.33], "N7": [3.94, 0.5, 9.6], "N8": [4.57, 8.75, 9.26], "N9": [9.28, 4.69, 0.34], "N10": [4.95, 4.87, 10.03], "N11": [6.13, 4.45, 7.3], "N12": [11.59, 7.49, 3.46], "N13": [0.51, 0.34, 4.69], "N14": [11.84, 6.14, 11.01], "N15": [1.89, 5.86, 1.93], "N16": [-0.2, 3.01, 0.3], "N17": [7.74, 4.02, 9.64], "N18": [2.92, 6.78, 10.64], "N19": [6.68, 0.52, 10.71], "N20": [10.61, 3.16, 5.19], "O21": [3.92, 6.02, 3.93], "O22": [7.98, 4.08, 4.97], "O23": [8.92, 4.46, 7.3], "O24": [6.73, 4.95, 0.52], "O25": [9.63, 2.28, 8.35], "O26": [8.79, 9.92, 0.2], "O27": [10.57, 6.12, 5.68], "O28": [1.85, 9.17, 4.85], "O29": [2.54, 2.8, 7.56], "O30": [9.46, 2.97, 2.76], "O31": [3.2, 11.35, 3.69], "O32": [6.92, 0.56, 2.13], "O33": [2.06, 4.56, 9.42], "O34": [8.93, 7.74, 4.4], "O35": [6.54, 7.03, 8.44], "O36": [5.43, 2.13, 3.46], "O37": [8.08, 1.61, 4.38], "O38": [3.67, 5.8, 7.96], "O39": [4.35, 5.2, 1.32], "O40": [0.36, 2.37, 2.86], "O41": [11.3, 8.68, 9.73], "O42": [5.16, 6.63, 6.15], "O43": [5.59, 2.44, 9.02], "O44": [0.9, 9.08, 7.18], "O45": [1.57, 0.88, 11.17], "O46": [10.46, 4.46, 9.43], "O47": [3.73, 4.32, 5.83], "O48": [0.88, 5.04, 4.41], "O49": [5.04, 1.81, 0.3], "O50": [1.63, 2.74, 5.1], "O51": [3.3, 9.46, 11.58], "O52": [7.85, 8.63, 2.26], "O53": [4.09, 7.69, 2.33], "O54": [0.49, 4.34, 7.08], "O55": [3.92, 1.74, 5.64], "O56": [10.64, 1.11, 10.55], "O57": [4.25, 10.2, 7.05], "O58": [8.82, 10.91, 9.17], "O59": [4.41, 8.71, 4.84], "O60": [7.68, 6.39, 6.2], "O61": [1.29, 9.88, 2.48], "O62": [11.31, 11.01, 8.44], "O63": [7.36, 8.97, 9.81], "O64": [6.49, 8.84, 6.5], "O65": [10.79, 8.93, 5.56], "O66": [0.68, 2.49, 9.22], "O67": [7.64, 2.49, 0.63], "O68": [10.43, 9.51, 2.14], "O69": [8.31, 6.04, 2.57], "O70": [6.32, 7.25, 3.83], "Si71": [7.95, 4.17, 11.35], "Si72": [6.58, 1.28, 0.72], "Si73": [6.5, 7.27, 6.83], "Si74": [11.42, 4.7, 5.72], "Si75": [4.72, 7.48, 3.86], "Si76": [5.26, 1.36, 10.18], "Si77": [3.51, 6.12, 2.35], "Si78": [9.15, 8.89, 1.35], "Si79": [1.83, 10.48, 3.87], "Si80": [2.94, 2.93, 6.01], "Si81": [4.4, 1.12, 4.25], "Si82": [6.09, 8.05, 9.62], "Si83": [3.78, 10.1, 8.61], "Si84": [0.57, 9.61, 8.66], "Si85": [5.26, 9.67, 5.84], "Si86": [7.92, 10.36, 10.37], "Si87": [3.96, 8.17, 10.79], "Si88": [9.54, 5.86, 1.53], "Si89": [7.63, 4.78, 6.4], "Si90": [11.87, 8.76, 2.27], "Si91": [5.44, 5.73, 11.47], "Si92": [0.53, 9.64, 5.71], "Si93": [7.81, 7.39, 3.3], "Si94": [6.11, 3.98, 9.0], "Si95": [10.92, 4.71, 10.96], "Si96": [0.54, 5.82, 3.02], "Si97": [-0.7, 3.27, 1.98], "Si98": [10.08, 0.9, 9.03], "Si99": [10.47, 7.53, 4.8], "Si100": [3.39, 5.48, 9.53], "Si101": [2.67, 10.72, 10.69], "Si102": [0.36, 1.9, 10.71], "Si103": [11.21, 7.77, 11.09], "Si104": [0.3, 2.05, 4.48], "Si105": [6.72, 1.08, 3.67], "Si106": [1.36, 3.61, 8.29], "Si107": [9.04, 2.97, 4.35], "Si108": [9.17, 3.78, 8.72], "Si109": [1.47, 6.44, 0.34], "Si110": [4.63, 5.24, 6.79], "Co111": [2.29, 7.34, 6.28]}}, "gap_in_hse06_ev": 5.61, "gap_in_r2scan_ev": 4.63, "levels": [{"charges": "+2/+1", "above_valence_edge_in_hse06_ev": 1.29, "below_conduction_edge_in_hse06_ev": 4.32, "above_valence_edge_in_r2scan_ev": 0.37}, {"charges": "+1/0", "above_valence_edge_in_hse06_ev": 4.18, "below_conduction_edge_in_hse06_ev": 1.42, "above_valence_edge_in_r2scan_ev": 3.26}], "vertical_levels": [{"from_charge": "+2", "to_charge": "+1", "above_valence_edge_in_hse06_ev": 2.4, "below_conduction_edge_in_hse06_ev": 3.21}, {"from_charge": "+1", "to_charge": "+2", "above_valence_edge_in_hse06_ev": 0.37, "below_conduction_edge_in_hse06_ev": 5.24}, {"from_charge": "0", "to_charge": "+1", "above_valence_edge_in_hse06_ev": 2.15, "below_conduction_edge_in_hse06_ev": 3.45}], "u_by_charge_in_hse06_ev": {"+1": 2.89}, "states_in_hse06": [{"charge": "+2", "unpaired_electrons": 3, "carriers": "on or beside the defect", "lowest_of_the_charges_tried_at_fermi_levels": "below 1.29 eV", "formation_energy_in_r2scan_ev": 0.22, "correction_included_in_hse06_ev": 1.76, "bonds_of_the_added_Co": "O at 1.97, O at 2.04, O at 2.11, O at 2.13 Å", "atoms_with_most_spin": [{"atom": "Co111", "spin": 2.78}], "unpaired_electrons_tried_in_either_method": [1, 3], "starts": {"HSE06": 2, "r²SCAN": 17}, "largest_force_ev_per_angstrom": 0.044, "relaxed_positions_of_atoms_that_moved_over_0.15_angstrom": {"O44": [1.1, 9.05, 7.15], "O56": [10.76, 0.98, 10.44], "O57": [4.14, 10.02, 6.99], "O62": [11.31, 10.89, 8.27], "Co111": [2.93, 8.4, 6.31]}}, {"charge": "+1", "unpaired_electrons": 2, "carriers": "on or beside the defect", "lowest_of_the_charges_tried_at_fermi_levels": "above 1.29 eV and below 4.18 eV", "formation_energy_in_r2scan_ev": 0.6, "correction_included_in_hse06_ev": 0.54, "bonds_of_the_added_Co": "O at 2.06, O at 2.16, N at 2.26, O at 2.32 Å", "atoms_with_most_spin": [{"atom": "Co111", "spin": 1.95}], "other_minima": [{"uncorrected_energy_over_this_in_hse06_ev": 0.14, "unpaired_electrons": 2}, {"uncorrected_energy_over_this_in_hse06_ev": 0.24, "unpaired_electrons": 2}], "unpaired_electrons_tried_in_either_method": [0, 2, 4], "starts": {"HSE06": 3, "r²SCAN": 20}, "largest_force_ev_per_angstrom": 0.017, "relaxed_positions_of_atoms_that_moved_over_0.15_angstrom": {"O21": [3.73, 6.18, 3.96], "Co111": [1.93, 7.14, 4.67]}}, {"charge": "0", "unpaired_electrons": 1, "carriers": "on or beside the defect", "lowest_of_the_charges_tried_at_fermi_levels": "above 4.18 eV", "formation_energy_in_r2scan_ev": 3.86, "bonds_of_the_added_Co": "O at 2.08, O at 2.09, O at 2.14, Si at 2.39 Å", "atoms_with_most_spin": [{"atom": "Co111", "spin": 1.59}, {"atom": "Si83", "spin": -0.31, "from_the_added_atom_angstrom": 2.4, "bonds": "O at 1.73, N at 1.74, N at 1.82, N at 1.98, Co at 2.39 Å"}, {"atom": "O57", "spin": -0.11, "from_the_added_atom_angstrom": 2.8, "bonds": "Si at 1.61, Si at 1.73 Å"}], "other_minima": [{"uncorrected_energy_over_this_in_hse06_ev": 0.31, "unpaired_electrons": 1}, {"uncorrected_energy_over_this_in_hse06_ev": 0.48, "unpaired_electrons": 3}], "unpaired_electrons_tried_in_either_method": [1, 3], "starts": {"HSE06": 3, "r²SCAN": 24}, "largest_force_ev_per_angstrom": 0.034, "relaxed_positions_of_atoms_that_moved_over_0.15_angstrom": {"N2": [5.87, 10.88, 4.74], "N4": [2.0, 9.94, 9.33], "N8": [4.45, 8.7, 9.15], "O24": [6.76, 5.13, 0.48], "O39": [4.4, 5.43, 1.4], "O53": [4.06, 7.86, 2.59], "O57": [5.02, 10.47, 7.29], "O59": [4.45, 8.74, 5.19], "O63": [7.24, 9.08, 9.69], "O64": [6.78, 8.77, 6.36], "O67": [7.47, 2.61, 0.69], "Si75": [4.73, 7.51, 4.09], "Si77": [3.53, 6.28, 2.45], "Si83": [3.75, 10.11, 8.41], "Si85": [5.57, 9.76, 5.95], "Co111": [2.88, 8.77, 6.64]}}], "notes_on_the_results": {"warnings": ["HSE06 often shares a hole between two O in silica, as at five of our six sites of Al there, where spin resonance finds it on one."]}}